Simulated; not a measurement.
{"formula": "C6H22N4OS3Sn", "space_group": "P-1", "property": "electric field gradients and quadrupole couplings", "method": {"name": "r²SCAN+rVV10", "program": "dft", "known_error": "In our tests on 74 crystals, 83 quadrupole couplings of various elements lay typically 10% from the measured ones, and within 25% four times in five, though small ones can be far off."}, "notes": ["The gradients are for atoms at rest. Vzz is the tensor's principal value of largest size. A coupling is the size of eQVzz/h, for the isotope's tabulated quadrupole moment Q (Stone, IAEA, INDC(NDS)-0833, 2021). A site's number counts its element's sites in the structure's order.", "Spin–orbit coupling is left out, which can move the gradients at and beside Sn. In our tests it moved some heavy elements' by next to nothing, and Bi's in Bi₂Se₃ by over half.", "Our tests had no ²H, and no ¹⁴N in a molecule. Where water or a CH₃, NH₃ or NH₄ group turns, a measured coupling is an average, and can be far smaller.", "The remaining notes are on the crystal's structure and ground state.", "In a crystal of molecules, the gap in r²SCAN+rVV10 was typically 35 to 45% narrower than by G₀W₀ in our tests."], "caution": "Some of these results are doubtful; see the notes after them.", "values": {"sites": {"N1": {"Vzz_1e21_V_per_m2": 2.04, "asymmetry": 0.14, "Vzz_axis": "towards a neighbouring C", "isotope": "14N", "quadrupole_coupling_size_MHz": 1.01, "highest_NQR_line_MHz": 0.793}, "N2": {"Vzz_1e21_V_per_m2": 2.43, "asymmetry": 0.77, "Vzz_axis": "towards a neighbouring C", "isotope": "14N", "quadrupole_coupling_size_MHz": 1.2, "highest_NQR_line_MHz": 1.13}, "N3": {"Vzz_1e21_V_per_m2": -11.5, "asymmetry": 0.02, "Vzz_axis": "at 72° to its shortest bond (to C)", "isotope": "14N", "quadrupole_coupling_size_MHz": 5.66, "highest_NQR_line_MHz": 4.28}, "N4": {"Vzz_1e21_V_per_m2": -8.01, "asymmetry": 0.24, "Vzz_axis": "at 64° to the line to its nearest atom, an H", "isotope": "14N", "quadrupole_coupling_size_MHz": 3.96, "highest_NQR_line_MHz": 3.21}, "H1": {"Vzz_1e21_V_per_m2": 2.71, "asymmetry": 0.03, "isotope": "2H", "quadrupole_coupling_size_MHz": 0.187, "highest_NQR_line_MHz": 0.142}, "H2": {"Vzz_1e21_V_per_m2": 2.49, "asymmetry": 0.02, "isotope": "2H", "quadrupole_coupling_size_MHz": 0.172, "highest_NQR_line_MHz": 0.13}, "H3": {"Vzz_1e21_V_per_m2": 2.56, "asymmetry": 0.04, "isotope": "2H", "quadrupole_coupling_size_MHz": 0.177, "highest_NQR_line_MHz": 0.134}, "H4": {"Vzz_1e21_V_per_m2": 2.61, "asymmetry": 0.06, "isotope": "2H", "quadrupole_coupling_size_MHz": 0.181, "highest_NQR_line_MHz": 0.138}, "H5": {"Vzz_1e21_V_per_m2": 2.7, "asymmetry": 0.08, "isotope": "2H", "quadrupole_coupling_size_MHz": 0.186, "highest_NQR_line_MHz": 0.143}, "H6": {"Vzz_1e21_V_per_m2": 3.01, "asymmetry": 0.05, "isotope": "2H", "quadrupole_coupling_size_MHz": 0.208, "highest_NQR_line_MHz": 0.159}, "H7": {"Vzz_1e21_V_per_m2": 2.5, "asymmetry": 0.04, "isotope": "2H", "quadrupole_coupling_size_MHz": 0.173, "highest_NQR_line_MHz": 0.131}, "H8": {"Vzz_1e21_V_per_m2": 2.59, "asymmetry": 0.06, "isotope": "2H", "quadrupole_coupling_size_MHz": 0.179, "highest_NQR_line_MHz": 0.137}, "H9": {"Vzz_1e21_V_per_m2": 2.66, "asymmetry": 0.07, "isotope": "2H", "quadrupole_coupling_size_MHz": 0.184, "highest_NQR_line_MHz": 0.141}, "H10": {"Vzz_1e21_V_per_m2": 2.64, "asymmetry": 0.06, "isotope": "2H", "quadrupole_coupling_size_MHz": 0.183, "highest_NQR_line_MHz": 0.14}, "H11": {"Vzz_1e21_V_per_m2": 1.93, "asymmetry": 0.08, "isotope": "2H", "quadrupole_coupling_size_MHz": 0.133, "highest_NQR_line_MHz": 0.103}, "H12": {"Vzz_1e21_V_per_m2": 2.64, "asymmetry": 0.06, "isotope": "2H", "quadrupole_coupling_size_MHz": 0.182, "highest_NQR_line_MHz": 0.14}, "H13": {"Vzz_1e21_V_per_m2": 2.69, "asymmetry": 0.06, "isotope": "2H", "quadrupole_coupling_size_MHz": 0.186, "highest_NQR_line_MHz": 0.142}, "H14": {"Vzz_1e21_V_per_m2": 2.52, "asymmetry": 0.05, "isotope": "2H", "quadrupole_coupling_size_MHz": 0.174, "highest_NQR_line_MHz": 0.133}, "H15": {"Vzz_1e21_V_per_m2": 3.69, "asymmetry": 0.13, "isotope": "2H", "quadrupole_coupling_size_MHz": 0.255, "highest_NQR_line_MHz": 0.199}, "H16": {"Vzz_1e21_V_per_m2": 2.71, "asymmetry": 0.06, "isotope": "2H", "quadrupole_coupling_size_MHz": 0.187, "highest_NQR_line_MHz": 0.143}, "H17": {"Vzz_1e21_V_per_m2": 3.34, "asymmetry": 0.12, "isotope": "2H", "quadrupole_coupling_size_MHz": 0.231, "highest_NQR_line_MHz": 0.18}, "H18": {"Vzz_1e21_V_per_m2": 2.61, "asymmetry": 0.07, "isotope": "2H", "quadrupole_coupling_size_MHz": 0.181, "highest_NQR_line_MHz": 0.138}, "H19": {"Vzz_1e21_V_per_m2": 3.89, "asymmetry": 0.12, "isotope": "2H", "quadrupole_coupling_size_MHz": 0.269, "highest_NQR_line_MHz": 0.21}, "H20": {"Vzz_1e21_V_per_m2": 3.51, "asymmetry": 0.1, "isotope": "2H", "quadrupole_coupling_size_MHz": 0.242, "highest_NQR_line_MHz": 0.188}, "H21": {"Vzz_1e21_V_per_m2": 2.69, "asymmetry": 0.08, "isotope": "2H", "quadrupole_coupling_size_MHz": 0.186, "highest_NQR_line_MHz": 0.143}, "H22": {"Vzz_1e21_V_per_m2": 2.56, "asymmetry": 0.06, "isotope": "2H", "quadrupole_coupling_size_MHz": 0.177, "highest_NQR_line_MHz": 0.136}, "Sn": {"Vzz_1e21_V_per_m2": -13.7, "asymmetry": 0.88}, "C1": {"Vzz_1e21_V_per_m2": 3.66, "asymmetry": 0.17}, "C2": {"Vzz_1e21_V_per_m2": 3.74, "asymmetry": 0.15}, "C3": {"Vzz_1e21_V_per_m2": 2.15, "asymmetry": 0.5}, "C4": {"Vzz_1e21_V_per_m2": 2.03, "asymmetry": 0.56}, "C5": {"Vzz_1e21_V_per_m2": 2.19, "asymmetry": 0.43}, "C6": {"Vzz_1e21_V_per_m2": 2.3, "asymmetry": 0.34}, "O": {"Vzz_1e21_V_per_m2": -14.2, "asymmetry": 0.83, "isotope": "17O", "quadrupole_coupling_size_MHz": 8.81, "highest_NQR_line_MHz": 2.4}, "S1": {"Vzz_1e21_V_per_m2": 14.7, "asymmetry": 0.09, "isotope": "33S", "quadrupole_coupling_size_MHz": 24.6, "highest_NQR_line_MHz": 12.3}, "S2": {"Vzz_1e21_V_per_m2": 15.7, "asymmetry": 0.08, "isotope": "33S", "quadrupole_coupling_size_MHz": 26.3, "highest_NQR_line_MHz": 13.2}, "S3": {"Vzz_1e21_V_per_m2": -13.5, "asymmetry": 0.45, "isotope": "33S", "quadrupole_coupling_size_MHz": 22.7, "highest_NQR_line_MHz": 11.7}}}, "structure": {"cell": {"a": 7.637, "b": 9.603, "c": 10.702, "alpha": 90.39, "beta": 75.17, "gamma": 68.94}, "sites": [["N", "2i", 0.0072, 0.0379, 0.2029], ["N", "2i", 0.1085, 0.4642, 0.1786], ["N", "2i", 0.2031, 0.6416, 0.6902], ["N", "2i", 0.4134, 0.5668, 0.1503], ["H", "2i", 0.0076, 0.1212, 0.1417], ["H", "2i", 0.0011, 0.949, 0.1498], ["H", "2i", 0.0168, 0.5595, 0.1491], ["H", "2i", 0.0388, 0.7862, 0.5826], ["H", "2i", 0.0618, 0.5599, 0.3653], ["H", "2i", 0.1102, 0.3717, 0.1287], ["H", "2i", 0.1377, -0.0009, 0.2291], ["H", "2i", 0.1445, 0.3613, 0.3476], ["H", "2i", 0.1414, 0.9981, 0.6141], ["H", "2i", 0.2155, 0.5056, 0.5276], ["H", "2i", 0.2465, 0.4748, 0.1538], ["H", "2i", 0.253, 0.4135, 0.6639], ["H", "2i", 0.2929, 0.8942, 0.7073], ["H", "2i", 0.2928, 0.7385, 0.5183], ["H", "2i", 0.3424, 0.1065, 0.4325], ["H", "2i", 0.3063, 0.6018, 0.9177], ["H", "2i", 0.3469, 0.6565, 0.2205], ["H", "2i", 0.3083, 0.4375, 0.8424], ["H", "2i", 0.3892, 0.1719, 0.5463], ["H", "2i", 0.4222, 0.6158, 0.0661], ["H", "2i", 0.4512, 0.6744, 0.7155], ["H", "2i", 0.5035, 0.5007, 0.6296], ["Sn", "2i", 0.41, 0.0975, 0.8859], ["C", "2i", 0.0456, 0.4637, 0.3216], ["C", "2i", 0.1609, 0.9091, 0.6782], ["C", "2i", 0.1662, 0.5188, 0.6343], ["C", "2i", 0.1744, 0.7656, 0.6096], ["C", "2i", 0.3974, 0.5839, 0.7112], ["C", "2i", 0.3891, 0.5127, 0.8376], ["O", "2i", 0.3093, 0.2, 0.486], ["S", "2i", 0.0702, 0.2284, 0.9419], ["S", "2i", 0.3906, 0.8898, 0.3169], ["S", "2i", 0.4671, 0.8386, 0.9384]], "relaxed_in": "r²SCAN+rVV10", "starting_structure": "a measured one from the Crystallography Open Database"}, "ground_state": {"method": "r²SCAN+rVV10", "program": "dft", "energy_above_hull_meV_per_atom": 76, "magnetic_order": "none"}, "notes_on_the_results": {"notes": ["By Löwdin's projections, N2's p orbital along the axis of Vzz holds 1.27 electrons, and the two across it 1.41 each on average; N3's p orbital along the axis of Vzz holds 1.70 electrons, and the two across it 1.13 each on average; N4's p orbital along the axis of Vzz holds 1.69 electrons, and the two across it 1.26 each on average. These counts move charge from anions to cations, so they compare only between sites with like neighbours, and to about 0.03 electron. In our tests such counts followed large changes of a gradient, but not always those of about 10%.", "Where the asymmetry is near 1, Vzz's sign and axis say little."]}, "run_times": {"this_property": ["r²SCAN+rVV10 single point with electric field gradients (74 atoms, 60 k-points): 44 s on 16 vCPUs (Intel Xeon).", "r²SCAN+rVV10 single point (74 atoms, 60 k-points): 68 s on 16 vCPUs (Intel Xeon).", "Together these used 30 vCPU-minutes."]}}